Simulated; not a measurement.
{"formula": "Na3Ga(HPO4)(PO4)(OH)", "space_group": "C2/m", "property": "phonon spectrum", "method": {"name": "harmonic phonons by finite displacements in r²SCAN", "program": "The DFT code for the forces and phonopy 4.13 for the interpolation, with our own scripts for the force constants and sums", "known_error": "In our tests of r²SCAN on insulators without moments, the highest optical frequency at Γ, without any longitudinal shift, was typically 1.3% from the measured one (91 crystals) and the entropy at 298 K 1.2% (62), with nine in ten within about 6 and 4%, but one soft polar mode was 30% too low."}, "notes": ["The force constants are from frozen waves at 6 distinct wavevectors, on a superlattice that is at least 14 Å across.", "The LO–TO splitting is from Born charges and ε∞ found by perturbation theory with r²SCAN.", "The optical frequencies at Γ are without the shift of the longitudinal modes.", "The sums over the modes are given whether or not the crystal survives to each temperature, and leave out anharmonicity and thermal expansion.", "An instability between the calculated wavevectors could be missed, as could a weak one to a uniform strain.", "The Debye temperature is that of a Debye spectrum with the same mean frequency, and can lie far from the usual one, which rests on the sound waves.", "The dispersion's lines are in the reciprocal axes of the conventional cell, and run from Γ up to the wave that doubles the primitive cell. A point with * is interpolated, which is least sure for the lowest branches, and can make a real mode imaginary. At ζ = 0 the longitudinal modes have their shift for that direction. Only the lowest and the highest modes are listed, and … stands for the rest.", "Wavevectors q are in the reciprocal axes of the conventional cell.", "The remaining notes are on the crystal's structure and ground state.", "The gap in r²SCAN is typically 20 to 30% too narrow, by our tests."], "caution": "Some of these results are doubtful; see the notes after them.", "values": {"has_imaginary_modes": null, "highest_frequency_cm-1": 3761, "optical_frequencies_at_gamma_cm-1": [18, 58, 92, 100, 108, 119, 122, 129, 138, 138, 144, 151, 154, 158, 164, 165, 167, 170, 171, 172, 185, 196, 198, 199, 199, 207, 221, 223, 223, 225, 227, 232, 237, 238, 246, 253, 259, 273, 274, 292, 294, 297, 308, 313, 317, 328, 352, 362, 406, 407, 426, 434, 443, 451, 459, 462, 469, 483, 507, 522, 547, 548, 558, 560, 562, 569, 584, 589, 592, 620, 636, 650, 655, 780, 816, 885, 892, 898, 911, 954, 958, 979, 988, 1000, 1024, 1058, 1067, 1074, 1092, 1099, 1117, 1148, 1167, 1248, 1298, 2886, 2950, 3758, 3759], "highest_longitudinal_frequency_at_gamma_cm-1": 3761, "frequencies_at_zone_boundary_cm-1": {"q = (1, 0, 0)": [12, 49, 57, 68, 86, 91, 109, 109, 111, 119, 125, 134, 135, 139, 152, 152, 157, 157, 157, 173, 175, 178, 180, 184, 185, 191, 191, 198, 200, 211, 217, 222, 227, 228, 239, 243, 243, 246, 246, 270, 272, 279, 289, 292, 296, 310, 326, 331, 337, 354, 376, 398, 413, 428, 438, 444, 456, 457, 460, 466, 483, 507, 534, 547, 548, 555, 564, 565, 575, 577, 588, 603, 625, 631, 650, 663, 780, 817, 883, 891, 901, 911, 952, 964, 979, 984, 1008, 1023, 1056, 1069, 1082, 1094, 1112, 1119, 1168, 1194, 1258, 1297, 2886, 2991, 3759, 3759], "q = (0, 0, 1/2)": [19, 55, 71, 72, 84, 93, 97, 111, 118, 121, 123, 123, 127, 134, 138, 149, 151, 152, 161, 170, 172, 173, 186, 188, 197, 200, 203, 205, 208, 213, 219, 226, 228, 233, 237, 239, 250, 252, 255, 257, 270, 280, 293, 293, 294, 317, 322, 329, 333, 347, 360, 407, 416, 434, 439, 439, 453, 458, 461, 463, 483, 507, 525, 547, 550, 558, 571, 575, 578, 580, 591, 591, 617, 635, 659, 666, 780, 815, 889, 891, 900, 911, 956, 964, 982, 983, 1013, 1025, 1057, 1089, 1089, 1090, 1099, 1123, 1151, 1168, 1260, 1299, 2883, 2978, 3759, 3760], "q = (1, 0, 1/2)": [22, 55, 78, 78, 87, 88, 101, 106, 113, 118, 121, 122, 125, 129, 133, 142, 147, 156, 157, 174, 174, 180, 188, 197, 198, 199, 206, 210, 210, 211, 219, 228, 231, 232, 234, 237, 242, 254, 257, 259, 269, 272, 282, 291, 300, 306, 326, 331, 333, 354, 358, 407, 413, 433, 439, 444, 458, 459, 459, 460, 482, 507, 524, 543, 553, 562, 565, 573, 573, 585, 590, 596, 620, 632, 655, 666, 780, 816, 885, 891, 901, 911, 962, 962, 981, 989, 998, 1024, 1058, 1063, 1085, 1089, 1117, 1138, 1152, 1177, 1258, 1298, 2882, 2969, 3759, 3761], "q = (1/2, 1/2, 1/2)": [41, 46, 71, 84, 89, 90, 93, 109, 113, 119, 129, 133, 136, 139, 141, 151, 152, 162, 165, 166, 176, 178, 185, 192, 192, 194, 204, 205, 206, 213, 221, 223, 225, 227, 235, 238, 240, 251, 257, 264, 271, 276, 278, 294, 304, 315, 317, 326, 340, 343, 390, 394, 414, 422, 432, 436, 450, 455, 465, 468, 498, 500, 525, 546, 552, 555, 559, 566, 577, 589, 592, 595, 631, 631, 654, 658, 781, 818, 883, 897, 946, 948, 953, 954, 977, 978, 993, 1016, 1051, 1052, 1088, 1107, 1120, 1126, 1148, 1171, 1255, 1298, 2882, 2964, 3759, 3760], "q = (1/2, 1/2, 0)": [42, 43, 73, 82, 83, 89, 100, 112, 123, 124, 134, 136, 141, 145, 148, 151, 152, 165, 169, 171, 175, 177, 180, 184, 189, 192, 200, 202, 208, 208, 210, 217, 226, 227, 232, 239, 240, 249, 253, 255, 275, 278, 286, 286, 308, 311, 322, 330, 345, 346, 390, 390, 411, 414, 433, 437, 454, 456, 464, 465, 501, 502, 525, 547, 550, 556, 561, 564, 575, 584, 588, 598, 628, 637, 649, 650, 780, 817, 884, 900, 942, 951, 964, 967, 979, 981, 987, 1003, 1065, 1075, 1084, 1092, 1116, 1124, 1161, 1166, 1250, 1297, 2886, 2958, 3759, 3759]}, "dispersion_cm-1": {"(ζ, 0, 0)": {"ζ = 0": [0, 0, 0, 18, 60, 92, 107, 108, 119, 122, 129, 138, 138, 144, 151, 154, 159, 165, "…", 1298, 2886, 2995, 3759, 3760], "ζ = 1/2*": [15, 32, 37, 60, 71, 91, 98, 110, 115, 127, 127, 132, 135, 142, 147, "…", 1298, 2886, 2993, 3759, 3759], "ζ = 1": [12, 49, 57, 68, 86, 91, 109, 109, 111, 119, 125, 134, 135, 139, 152, 152, "…", 1297, 2886, 2991, 3759, 3759]}, "(0, ζ, 0)": {"ζ = 0": [0, 0, 0, 27, 58, 94, 100, 108, 119, 122, 129, 138, 142, 144, 151, 154, 158, "…", 1298, 2886, 2950, 3758, 3759], "ζ = 1/2*": [40, 47, 73, 76, 87, 91, 99, 117, 122, 125, 129, 137, 139, 142, 149, "…", 1297, 2886, 2957, 3759, 3759], "ζ = 1": [12, 49, 57, 68, 86, 91, 109, 109, 111, 119, 125, 134, 135, 139, 152, 152, "…", 1297, 2886, 2991, 3759, 3759]}, "(0, 0, ζ)": {"ζ = 0": [0, 0, 0, 18, 65, 92, 108, 111, 119, 122, 129, 138, 138, 144, 151, 154, 161, "…", 1298, 2886, 2977, 3759, 3760], "ζ = 1/4*": [18, 37, 41, 59, 68, 95, 102, 106, 115, 118, 126, 131, 137, 139, 147, "…", 1298, 2885, 2977, 3759, 3760], "ζ = 1/2": [19, 55, 71, 72, 84, 93, 97, 111, 118, 121, 123, 123, 127, 135, 138, 149, "…", 1299, 2883, 2978, 3759, 3760]}}, "density_of_states": {"bin_width_cm-1": 200, "percent_of_modes": [26, 24, 20, 5, 9, 9, 2, 0, 0, 0, 0, 0, 0, 0, 2, 0, 0, 0, 2]}, "mean_frequency_cm-1": 580, "mean_frequency_by_element_cm-1": {"Na": 188, "Ga": 233, "H": 1641, "P": 643, "O": 500}, "debye_temperature_of_the_mean_frequency_K": 1113, "widest_gap_cm-1": 1581, "branch_groups": [{"branches": 60, "range_cm-1": [0, 471], "kinetic_energy_percent": {"O": 53, "Na": 30}}, {"branches": 3, "range_cm-1": [482, 534], "kinetic_energy_percent": {"O": 81}}, {"branches": 9, "range_cm-1": [543, 603], "kinetic_energy_percent": {"O": 76, "P": 21}}, {"branches": 4, "range_cm-1": [617, 672], "kinetic_energy_percent": {"H": 42, "O": 40, "P": 15}}, {"branches": 1, "range_cm-1": [779, 781], "kinetic_energy_percent": {"H": 95}}, {"branches": 1, "range_cm-1": [815, 818], "kinetic_energy_percent": {"H": 95}}, {"branches": 10, "range_cm-1": [883, 1027], "kinetic_energy_percent": {"O": 64, "H": 18, "P": 17}}, {"branches": 6, "range_cm-1": [1050, 1138], "kinetic_energy_percent": {"O": 59, "P": 38}}, {"branches": 2, "range_cm-1": [1145, 1200], "kinetic_energy_percent": {"O": 56, "P": 43}}, {"branches": 1, "range_cm-1": [1248, 1266], "kinetic_energy_percent": {"H": 83, "O": 11}}, {"branches": 1, "range_cm-1": [1297, 1299], "kinetic_energy_percent": {"H": 93}}, {"branches": 1, "range_cm-1": [2880, 2887], "kinetic_energy_percent": {"H": 92}}, {"branches": 1, "range_cm-1": [2950, 3014], "kinetic_energy_percent": {"H": 93}}, {"branches": 2, "range_cm-1": [3758, 3761], "kinetic_energy_percent": {"H": 94}}], "zero_point_energy_meV_per_atom": 107.9, "vibrational_free_energy_meV_per_atom": {"50 K": 108, "100 K": 106, "200 K": 98, "298 K": 83, "600 K": 7, "1000 K": -143}, "vibrational_entropy_J_per_K_mol_atoms": {"50 K": 1.4, "100 K": 4.6, "200 K": 11.4, "298 K": 17.2, "600 K": 30.3, "1000 K": 41.5}, "isochoric_heat_capacity_J_per_K_mol_atoms": {"50 K": 2.7, "100 K": 7.1, "200 K": 12.7, "298 K": 16.1, "600 K": 20.9, "1000 K": 22.9}, "isochoric_specific_heat_at_298_K_J_per_g_K": 0.791, "mean_on_site_force_constant_N_per_m": {"Na": 60, "Ga": 294, "H": 245, "P": 1032, "O": 365}, "rms_displacement_along_one_axis_at_298_K_Å": null, "rms_displacement_along_one_axis_at_0_K_Å": null, "rms_displacement_by_axis_at_298_K_Å": null}, "structure": {"cell": {"a": 15.384, "b": 7.151, "c": 7.031, "beta": 96.48}, "sites": [["Na", "4e", 0.25, 0.25, 0], ["Na", "4h", 0, 0.2358, 0.5], ["Na", "4i", 0.3873, 0, 0.789], ["Ga", "4f", 0.25, 0.25, 0.5], ["H", "4i", 0.0588, 0, 0.893], ["H", "4i", 0.189, 0, 0.6827], ["P", "4i", 0.1188, 0, 0.2015], ["P", "4i", 0.3799, 0, 0.2743], ["O", "4i", 0.0269, 0, 0.2605], ["O", "4i", 0.117, 0, 0.974], ["O", "4i", 0.2411, 0, 0.6179], ["O", "4i", 0.3332, 0, 0.072], ["O", "4i", 0.4786, 0, 0.2829], ["O", "8j", 0.147, 0.3227, 0.6148], ["O", "8j", 0.17, 0.178, 0.2648]], "relaxed_in": "r²SCAN", "starting_structure": "a calculated one from the Materials Project"}, "ground_state": {"method": "r²SCAN", "program": "dft", "energy_above_hull_meV_per_atom": 0, "magnetic_order": "none"}, "notes_on_the_results": {"notes": ["The mode of 12 cm⁻¹ at the zone-boundary point q = (1, 0, 0) is within the calculation's noise of zero, and so might be imaginary.", "The zone's boundary is listed only where a wave doubles the cell. The softest mode there has 85% of its kinetic energy on Na and 12% on O. Na moves furthest.", "A mode at Γ or on the zone's boundary is too soft, beside the calculation's noise, to be sure of its frequency or that it's real, so the displacements are unsettled and may be far off, and the sums at 50 to 200 K are less sure than the rest."]}, "run_times": {"this_property": ["r²SCAN single point, 267 runs: from 10 s (34 atoms, 48 k-points) to 33 s (68 atoms, 24 k-points) on 16 vCPUs (AMD EPYC), summing to 92 min.", "r²SCAN DFPT permittivity and Born charges with their ground state (34 atoms, 36 k-points, further k-points of its own for the field's response): 26 s on 16 vCPUs (AMD EPYC).", "phonopy, phonon spectrum and thermal properties from given force constants (34 atoms): 16 s on 4 vCPUs (AMD EPYC).", "phonopy, phonon density of states from given force constants (34 atoms): 8 s on 4 vCPUs (AMD EPYC).", "phonopy, phonon dispersion from given force constants (34 atoms): 3 s on 4 vCPUs (AMD EPYC).", "Together these used 25 vCPU-hours."]}}